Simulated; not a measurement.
{"formula": "SrAl2Cl8", "space_group": "P2/c", "property": "band gap", "method": {"name": "HSE06, without phonons or spin–orbit coupling, but for the values that name the coupling", "program": "dft"}, "values": {"band_gap_eV": 6.75, "gap_type": "direct", "valence_top_at": "Γ", "conduction_bottom_at": "Γ", "least_direct_gap_eV": 6.75, "band_gap_with_spin_orbit_eV": 6.75}, "structure": {"cell": {"a": 6.709, "b": 6.959, "c": 12.832, "beta": 92.23}, "sites": [["Sr", "2e", 0, 0.1703, 0.25], ["Al", "4g", 0.182, 0.2564, 0.9139], ["Cl", "4g", 0.1222, 0.171, 0.6175], ["Cl", "4g", 0.2654, 0.4935, 0.3279], ["Cl", "4g", 0.235, 0.3273, 0.0754], ["Cl", "4g", 0.3521, 0.0107, 0.8676]], "relaxed_in": "r²SCAN+rVV10", "starting_structure": "a calculated one from the Materials Project"}, "ground_state": {"method": "r²SCAN+rVV10", "program": "dft", "energy_above_hull_meV_per_atom": 0, "band_gap_eV": 5.97, "magnetic_order": "none"}, "notes_on_the_results": {"notes": ["Spin–orbit coupling doesn't change the gap in r²SCAN on this structure, and so is taken not to change HSE06's."], "on_the_method": {"known_error": "In our tests on 19 halides to which it gave over 6 eV, HSE06 was 2 eV narrower than the measured gap on average."}}, "run_times": {"this_property": ["HSE06 single point with band energies (22 atoms, 8 k-points, bands at 4 k-points): 26 s on 16 vCPUs (AMD EPYC).", "r²SCAN single point (22 atoms, 18 k-points): 13 s on 4 vCPUs (AMD EPYC).", "r²SCAN single point (22 atoms, 64 k-points): 12 s on 16 vCPUs (AMD EPYC).", "r²SCAN single point with band energies (22 atoms, 18 k-points, bands at 66 k-points): 31 s on 16 vCPUs (AMD EPYC).", "r²SCAN single point with band energies (22 atoms, 18 k-points, bands at 5 k-points): 11 s on 4 vCPUs (AMD EPYC).", "r²SCAN+SOC single point with band energies (22 atoms, 18 k-points, with a search for the band edges over many further k-points): 28 s on 16 vCPUs (AMD EPYC).", "Together these used 27 vCPU-minutes.", "Of these, the runs added for a study of the band edges with spin–orbit coupling (methods run: r²SCAN, r²SCAN+SOC) used 21 vCPU-minutes.", "A calculation may also rest on runs that weren't added for it."]}}